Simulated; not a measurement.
{"formula": "SrCr(AsO4)2", "space_group": "C2/m", "property": "magnetic ground state among collinear orders", "method": {"name": "r²SCAN+U (U = 1 eV on Cr)", "program": "dft", "known_error": "On oxides and halides with a U in our tests, it told rightly whether a magnet has a net moment or is an antiferromagnet in 158 of 184, missed measured ordered moments by 0.3 μB on average, and gave an order to 10 of 11 that really have none. Its competing phases and elements may have used one too. Put on one zero, their energies agreed within 0.13 meV per atom in nine of ten, but about one magnetic run in fifty ended in another state."}, "notes": ["The moments are spins alone, and a site's is that within a sphere whose radius is about 0.4 of its atom's shortest bond.", "A label such as O1 counts that element's sites, in the structure's order."], "caution": "Some of these results are doubtful; see the notes after them.", "values": {"magnetic_order": "antiferromagnetic", "kind_of_order_is_decided_in_this_method": true, "net_moment_μB_per_formula_unit": 0.0, "site_moments_μB": {"Cr": [1.73, -1.73], "O1": [0.07, -0.07]}, "list_of_orders": [{"order": "the ground state's order (spins opposed in half of the Cr–Cr pairs at 4.81 Å and all at 7.42 Å)", "energy_meV_per_magnetic_atom": -3.4}, {"order": "spins opposed in half of the Cr–Cr pairs at 4.81 Å and none at 7.42 Å", "energy_meV_per_magnetic_atom": -3.3}, {"order": "spins opposed in none of the Cr–Cr pairs at 4.81 Å and all at 7.42 Å", "energy_meV_per_magnetic_atom": -0.1}, {"order": "parallel spins", "energy_meV_per_magnetic_atom": 0}, {"order": "spins opposed in all of the Cr–Cr pairs at 4.81 Å and all at 7.42 Å", "energy_meV_per_magnetic_atom": 0.7}]}, "structure": {"cell": {"a": 7.956, "b": 5.403, "c": 7.424, "beta": 94.3}, "sites": [["Sr", "2a", 0, 0, 0], ["Cr", "2c", 0, 0, 0.5], ["As", "4i", 0.3734, 0, 0.7107], ["O", "4i", 0.2313, 0, 0.5265], ["O", "4i", 0.3058, 0, 0.9159], ["O", "8j", 0.0057, 0.2426, 0.307]], "relaxed_in": "r²SCAN+U (U = 1 eV on Cr)", "starting_structure": "a calculated one from the Alexandria database"}, "ground_state": {"method": "r²SCAN+U", "program": "dft", "energy_above_hull_meV_per_atom": 50}, "notes_on_the_results": {"notes": ["By their coarse meshes of k-points, the list's energies can be several meV off.", "Spins are opposed in half of the Cr–Cr pairs at 4.81 Å and in all at 5.40 Å. The spins form alternating (1 1 −1) layers, 3.9 Å apart.", "This is the lowest state found from seven collinear starts. The list's distances and energies, per Cr, are from rougher runs with fewer k-points, on the structure relaxed from parallel spins. With the full k-points, and relaxed only where that promised a gain, this state lies 3.3 meV per Cr below parallel spins. Relaxing this order promised next to no gain, so its structure is the one to which the parallel start relaxed. The list leaves out further states, from +0.8 up.", "The electrons with a U may settle in several states, and this is the lowest that a search found in this cell.", "In our tests on oxides of tetravalent or pentavalent Cr, so narrow a gap in r²SCAN with a U was typically a quarter of HSE06's. So it may be several times too narrow, though the only one that we could set against measurement was too wide."]}}